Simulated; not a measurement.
{"step": "CH3CH2CH2CH2* → CH3CH2CH2CH* + H*", "face": "Ru(10-11)", "about": "Part of a network of reactions for the thermal atomic layer deposition of Ru on itself. The slab was cut from the crystal at rev-vdW-DF2's lattice (a = 2.711, c = 4.276 Å), and is 6.5 Å thick, with its lowest 50% of atoms held. In rev-vdW-DF2 its surface energy is 10% above that of the lowest face that was tried, (0001). In rev-vdW-DF2's tests of this slab with Cl, CO and an adatom, a finer k-mesh than the energies' moved an energy of adsorption by up to 0.02 eV (1.0%), a wider cell (where the site was the same) by 0.008 eV (0.4%), and more held layers by 0.09 eV (4.8%), where the percentages are of those energies' mean size.", "method": "Plane-wave PAW DFT in our DFT code. rev-vdW-DF2 made the structures and vibrations, from starts that learned potentials proposed, and r²SCAN+rVV10, optB88-vdW and RPBE are single points on those structures. optB88-vdW is close kin to rev-vdW-DF2, so their agreement shows little, and RPBE has no dispersion, so it binds large fragments too weakly. A star marks what is adsorbed. Each fragment is alone in its cell on a clean face, where a film that grows is crowded and rough. Energies are electronic, with no zero-point energy unless they say so. The slab is Ru56, with its lowest 28 atoms held, in a cell of 0.93 nm² by 25 Å, with a dipole correction. Its k-mesh is 2×2 shifted for structures and 3×3 for energies, which are extrapolated from a Gaussian smearing of 0.2 eV. Each energy had a search for lower electronic states. rev-vdW-DF2's also tested for a magnet, and the other methods have spin only where it found one. Wavenumbers are with the slab held still, so by the reduced mass the stretch of a bond to one of its atoms is too low, by up to about half where that atom is much the lighter. Reactants and products are each at their lowest found, and apart, from runs that aren't among those timed here. Atoms count as bonded within 1.22 times the sum of their covalent radii plus 0.1 Å, and hollows of different stacking aren't told apart.", "search": "The learned potential PET-MAD began 18 scans and 40 guesses with the bonds half made, and refined the lowest, which it also tried at 24 other places. Another learned potential climbed from 32 copies of the lowest tops. DFT tried 4 of the lowest paths, and a lower one may exist. Moves between sites and conformers are taken to be faster than the step. One calculator jumped between all these structures, which is the likely cause of any warning on its trajectory's energy.", "known_errors": ["Against 15 barriers of small molecules on Ru, Rh, Ir and NiAl, derived from measurements (three are those of functionals that match molecular beams, one of them RPBE), the mean absolute error was 0.41 eV (46% of the mean size) in rev-vdW-DF2, 0.50 (55%) in r²SCAN+rVV10, 0.35 (39%) in optB88-vdW and 0.16 (18%) in RPBE. On average rev-vdW-DF2 put the 7 from the gas 0.56 eV (77%) too low, the 5 splittings on the surface 0.29 eV (31%) too low and the 3 recombinations 0.28 eV (22%) too high. In rev-vdW-DF2, 29 differences between them of over 0.2 eV (0.87 on average) were 58% off, and 86% had the right sign. So rev-vdW-DF2 missed our pass mark (0.2 eV and 25%, with differences under 50% off and 85% right in sign). RPBE met it. Trends between faces are barely tested. No measured case had a halogen, a precursor or a large ligand, or was on Mo or a silicide.", "A random 162 steps were searched again on PET-MAD alone, about three times as hard and from another seed. In rev-vdW-DF2 its top was over 0.1 eV lower (about 14% of a typical barrier) in 24, and that much higher in 11. Only 10 of the lower ones were converged saddles that lead to the products, and those were at most 0.5 eV lower.", "As a test of the program alone, VASP made r²SCAN+rVV10 single points on the same structures for 1099 steps of smaller fragments without spin. Its barriers differed from our DFT code's by a mean 0.004 eV (0.6% of their mean size), and by at most 0.03."], "outcome": "The top is a saddle that was converged on DFT's forces, with a negative curvature along its mode. DFT relaxations from its two sides gave the structures before and after it. Those could stop at 0.05 eV/Å, so either may be a shelf and no true minimum.", "top_above_the_reactants_eV": {"rev-vdW-DF2": 0.35, "r²SCAN+rVV10": 0.39, "optB88-vdW": 0.34, "RPBE": 0.37, "range": "0.05 eV, 14% of their mean size (0.05 eV without RPBE)"}, "reaction_energy_eV": {"rev-vdW-DF2": -0.43, "r²SCAN+rVV10": -0.46, "optB88-vdW": -0.41, "RPBE": -0.53, "range": "0.12 eV, 26% of their mean size (0.05 eV without RPBE)", "signs": "agree"}, "rates": {"about": "By transition-state theory, at kT/h over the highest in free energy of the top and the two sides, with no tunnelling, diffusion or count of equivalent paths. Where two fragments meet, a constant is per site, and is to be multiplied by both coverages. The adsorbate's atoms vibrate harmonically on a rigid slab, with imaginary modes and those under 50 cm⁻¹ raised to that, which understates the entropy of what is loosely bound.", "°C": [200, 300, 400], "forward": {"rev-vdW-DF2_zero_point_change_to_the_top_eV": -0.11, "rev-vdW-DF2_prefactor_over_the_top_at_300_°C_per_s": "7.7e+12", "log10_rate_constant_per_s": {"rev-vdW-DF2": [10.2, 10.7, 11.1], "r²SCAN+rVV10": [9.8, 10.4, 10.8], "optB88-vdW": [10.3, 10.8, 11.2], "RPBE": [10.0, 10.6, 11.0], "range": [0.5, 0.4, 0.4], "range_without_RPBE": [0.5, 0.4, 0.4]}}, "backward": {"rev-vdW-DF2_zero_point_change_to_the_top_eV": -0.01, "rev-vdW-DF2_prefactor_over_the_top_at_300_°C_per_s": "7.2e+12", "log10_rate_constant_per_s": {"rev-vdW-DF2": [4.5, 6.0, 7.1], "r²SCAN+rVV10": [3.8, 5.4, 6.6], "optB88-vdW": [4.9, 6.3, 7.3], "RPBE": [3.3, 5.0, 6.2], "range": [1.6, 1.3, 1.1], "range_without_RPBE": [1.1, 0.9, 0.7]}}}, "in_rev-vdW-DF2": {"apart": {"CH3CH2CH2CH2*": "C to 3 Ru; C to 1 Ru; H to 1 Ru", "CH3CH2CH2CH*": "C to 3 Ru; H to 1 Ru", "H*": "H to 3 Ru"}, "along_the_path": {"before": {"eV_against_the_top_on_the_structures_mesh": -0.27, "parting_C1–H2_Å": 1.17, "bonded": "C to 3 Ru; H to 1 Ru (×2)"}, "top": {"eV_against_the_top_on_the_structures_mesh": 0.0, "parting_C1–H2_Å": 1.58, "bonded": "C to 3 Ru; H to 1 Ru (×2)"}, "after": {"eV_against_the_top_on_the_structures_mesh": -0.71, "parting_C1–H2_Å": 2.88, "bonded": "C to 3 Ru; H to 2 Ru; H to 1 Ru"}}, "at_the_top": {"bonds_to_the_slab_Å": {"C1–Ru(s)": [2.11, 2.12, 2.34], "H2–Ru(s)": [1.67], "H3–Ru(s)": [1.9]}, "own_bonds_Å": {"C1–H3": 1.18, "C1–C4": 1.54, "C4–C7": 1.53, "C7–C10": 1.52}, "bader_charge_e": -0.35, "bader_charges_e": {"C1": -0.35, "C4": 0.06, "C7": 0.05, "C10": 0.02}, "work_function_eV": {"clean": 5.2, "with_it": 4.56}, "d_band_centre_of_the_bonded_atoms_when_clean_eV": -1.38, "largest_move_of_a_slab_atom_Å": 0.1, "wavenumbers_cm-1": "824i 41 72 119 132 177 229 305 346 397 442 536 735 818 839 856 944 1041 1054 1061 1194 1233 1278 1314 1356 1385 1404 1412 1432 1434 1852 2136 2755 2884 2890 2945 2952 2965 3001", "structure_Å": "C1 0.00 0.00 1.47; H2 1.19 1.01 1.74; H3 0.61 -0.96 1.80; C4 -0.77 0.38 2.75; H5 -0.07 0.35 3.62; H6 -1.09 1.42 2.64; C7 -1.98 -0.50 3.07; H8 -2.50 -0.05 3.93; H9 -2.70 -0.42 2.21; C10 -1.67 -1.97 3.34; H11 -1.23 -2.46 2.45; H12 -0.96 -2.08 4.17; H13 -2.59 -2.52 3.59; Ru(s) -1.16 -0.14 -0.28; Ru(s) 1.03 -1.53 0.03; Ru(s) 1.04 1.23 0.09"}}, "run_times": ["a search for a fragment's poses with the learned potential PET-MAD (69 atoms): 324 s on 16 vCPUs (Intel Xeon).", "a search for a step's saddles with the learned potential PET-MAD (69 atoms): 358 s on 16 vCPUs (Intel Xeon).", "rev-vdW-DF2 search for a saddle and its ends in our DFT code, with the learned potential PET-MAD choosing the steps, 2 runs (69 atoms): 417 to 456 s each on 16 vCPUs (AMD EPYC, Intel Xeon).", "rev-vdW-DF2 relaxation of a slab in our DFT code (56 atoms): 27 s on 16 vCPUs (AMD EPYC).", "rev-vdW-DF2 single point on a slab in our DFT code, with a search for lower electronic states, 3 runs (56 to 69 atoms): 19 to 386 s each on 16 vCPUs (AMD EPYC).", "r²SCAN+rVV10 single point on a slab in our DFT code, with a search for lower electronic states, 2 runs (56 to 69 atoms): 107 to 168 s each on 16 vCPUs (AMD EPYC).", "optB88-vdW single point on a slab in our DFT code, with a search for lower electronic states, 2 runs (56 to 69 atoms): 59 to 68 s each on 16 vCPUs (AMD EPYC, Intel Xeon).", "RPBE single point on a slab in our DFT code, with a search for lower electronic states, 2 runs (56 to 69 atoms): 29 to 103 s each on 16 vCPUs (AMD EPYC, Intel Xeon).", "searches for saddles and their ends with a learned potential, and not DFT (69 atoms): 20 s on one shared H100.", "rev-vdW-DF2 force constants of an adsorbate by finite differences in our DFT code, 3 runs (69 atoms): 288 to 837 s each on 16 vCPUs (AMD EPYC, Intel Xeon)."]}